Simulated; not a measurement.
{"formula": "MgCuAgAu", "space_group": "F-43m", "property": "orbital make-up of the electronic states", "method": {"name": "r²SCAN, with Löwdin's projections of the states", "program": "our DFT code", "known_error": "In our tests on 61 crystals, our DFT code and VASP agreed within 0.05 eV on a centre and 1 point on a share nine times in ten, but another choice of orbitals often changes a share by 10 to 60% of itself, and typically moves a centre by 0.1 eV, or by 0.3 for an early metal's d and 0.7 for a metal's p."}, "notes": ["Our DFT code projects the states on free atoms' orbitals, made orthogonal by Löwdin's method, and our own script averages over energy, so counts and shares are approximate.", "A shell's centre is the mean energy of the middle 80% of its filled states, over all its element's atoms, and its marks are the means around their 10% and 90% points. Its count includes its share of the bonds, so a formally empty shell has one too.", "Energies are from the Fermi level, and states are counted down to −12 eV. A shell may have gaps between its marks, so its centre is a mean and needn't be a level. Weight in a distant band can pull a mark far out, and the centre too.", "Densities of states are of both spins, and are converged to about 5%, except beside narrow peaks and in dips. Those at the Fermi level are averaged over about 0.1 eV, so beside a steep edge they take in its tail.", "These states are calculated without spin–orbit coupling, which would split Au 5d."], "caution": "Some of these results are doubtful; see the notes after them.", "structure": {"cell": {"a": 6.323}, "sites": [["Mg", "4a", 0, 0, 0], ["Cu", "4b", 0.5, 0.5, 0.5], ["Ag", "4c", 0.25, 0.25, 0.25], ["Au", "4d", 0.75, 0.75, 0.75]], "relaxed_in": "r²SCAN", "starting_structure": "a calculated one from the Alexandria database"}, "values": {"filled_shells": {"Cu 3d": {"electrons_per_atom": 9.8, "centre_eV": -2.53, "lower_mark_eV": -4.1, "upper_mark_eV": -2.0}, "Ag 4d": {"electrons_per_atom": 9.9, "centre_eV": -5.29, "lower_mark_eV": -6.3, "upper_mark_eV": -3.8}, "Au 5d": {"electrons_per_atom": 9.8, "centre_eV": -5.03, "lower_mark_eV": -6.1, "upper_mark_eV": -3.4}}, "states_at_the_fermi_level_per_eV_per_atom": 0.28, "mean_states_per_eV_per_atom_in_ranges_from_the_fermi_level": {"−1.5 to 0 eV": 0.3, "−0.3 to 0 eV": 0.29, "0 to 0.3 eV": 0.28, "0 to 1.5 eV": 0.25}, "shares_at_the_fermi_level_percent": {"Cu 3d": 8, "Au 5d": 5, "Ag 4d": 3, "the rest": 84}, "states_at_the_fermi_level_per_eV_per_atom_of_its_element": {"Cu 3d": 0.086, "Ag 4d": 0.034, "Au 5d": 0.056}}, "ground_state": {"method": "r²SCAN", "program": "our DFT code", "energy_above_hull_meV_per_atom": 91, "magnetic_order": "none"}, "notes_on_the_results": {"notes": ["Within 1.5 eV of the Fermi level the density of states, per eV and atom and averaged over about 0.1 eV, is highest (0.34) at the lower end of that range. Within 1.5 eV of the Fermi level it is lowest (0.21) at the upper end of that range.", "The rest of the states lies in shells that aren't named, such as most elements' outer s, or in no orbital, as between the atoms. At the Fermi level it is so large that the named shells are a poor description. Most metals' empty p shells aren't projected on, so their neighbours' counts and shares take in part of that weight."]}, "run_times": {"this_property": ["Our DFT code, r²SCAN single point with density of states (4 atoms, 10×10×10 k-mesh, 18×18×18 k-mesh for the density of states): 17 s on 4 vCPUs (AMD EPYC)."]}}